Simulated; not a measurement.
{"property": "capture of carriers at a defect's level", "host": "rutile SnO₂", "formula": "SnO2", "space_group": "P4_2/mnm", "defect": "Si on a site of Sn", "symbol": "Si_Sn", "level": "(+1/0)", "series": ["Capture at the levels of Si_Sn in rutile SnO₂", "Capture at the (+1/0) level of Si_Sn in rutile SnO₂, alone and with a neighbouring defect", "Capture at the (+1/0) level of defects on a site of Sn in rutile SnO₂", "Capture at the (+1/0) level of Si on a cation's site, in several hosts"], "method": "Every value is calculated by DFT, and not measured, in our plane-wave PAW DFT code. Each is under its method's name: the screened hybrid HSE06; DD-r²SCAN, which is r²SCAN with a share of 1/ε∞ = 0.243 of unscreened exact exchange; the middle-range hybrid HISS; or plain r²SCAN, whose gap is too narrow. The cell has 120 sites, on r²SCAN's lattice, with one mean-value k-point and smooth cutoffs centred on 510 eV (HSE06 and HISS) and 540 eV (DD-r²SCAN and r²SCAN). Each charge's start came from a search of many sites, shapes and spins in r²SCAN and HSE06, on an earlier build. HSE06 relaxed those starts. To find two states that a downhill path joins, one charge's structure is then given the other charge and relaxed. Each method relaxed both states at those spins, and followed each along the line through the minima, with closed shells kept unpolarised. Lower electronic states were searched for at both minima's structures, and not at the other points. The points take a looser SCF tolerance than the default, which moved a test's energy by under 0.2 meV. Where the carrier leaves its orbital on the defect, the difference of the two curves is extended as a straight line. Levels have Kumagai and Oba's correction (Phys. Rev. B 89, 195205), and count from that method's own band edges. The ions beyond the cell are added, as a second vibration that a point charge displaces, to the relaxation energies, Huang–Rhys factors, light, barriers and cross-sections. Cross-sections follow Alkauskas, Yan and Van de Walle (Phys. Rev. B 90, 075202), on each method's anharmonic curves. All take HSE06's electron–phonon coupling with the bands within 26 meV of the edge, uncorrected for the cell's charge, and a point charge's Sommerfeld factor at HSE06's harmonic mean mass. That analysis is by our own code. There is no spin–orbit coupling, dispersion term, vibrational entropy or narrowing of the gap by vibrations.", "lab_check": {"result": "This kind missed most of the marks that were set before it was compared with measurements. Only its levels passed. The figures are HSE06's, mostly for Si, Ge and GaN, and no gate oxide or silicon nitride was checked.", "levels": "Passed in HSE06 and DD-r²SCAN, and missed in the other two. 55 of 57 were found, and missed by 0.13 eV on average (10% of the gap), and by up to 0.67. DD-r²SCAN's missed by 0.13, HISS's by 0.18 and r²SCAN's by 0.28. Differences within a host missed by 0.14 eV, which is 90% of their mean size, though those over 0.2 eV had the right sign in 93% of pairs. The only three in oxides (Ga₂O₃ and ZnO) were all about 0.4 eV too shallow (34 to 71% of their depth). HSE06's gaps of GaN and AlN are 8% too narrow, and the other hybrids' 5 to 16% too wide. Oxides' gaps may be further off.", "relaxation_energies": "Missed. 20 were too large by 0.17 eV on average (53% of the measured mean), as an offset and not a factor, and the other hybrids' were larger still. In GaN about 0.07 eV of that comes from how the measured ones are defined. Changes within a host were good to 28%, and those over 0.1 eV had the right sign in 96% of pairs. Ten phonon energies were 37% too low, largely as they leave out the ions beyond the cell.", "light": "Missed. All 16 energies were too low, by 0.45 eV on average (17%; DD-r²SCAN's missed by 12% and HISS's by 11%) and by up to 1.3 in ZnO, though changes over 0.2 eV within a host all had the right sign. Ten widths in GaN were within 11% on average, but their order was unreliable.", "cross_sections": "Missed badly. 30 of 44 got a value. The 16 that release under three times their relaxation energy were off by a median factor of 10, and by up to 10⁵. The other 14 were off by a median factor of about 6,000, and by up to 10¹⁰ or more, nearly all too low, as were all 7 at attractive centres.", "barriers": "Missed. The cross-sections' own had a value for only 11, which missed by 0.02 eV on average, or as much as their size. Of the 16 classical barriers on the curves, 8 were under 0.1 eV, and the rest were 0.12 to 2.3 eV. So a high barrier or a small cross-section here doesn't show that the real capture is slow."}, "known_error": "A random sample, of 69 levels of 25 defects, was repeated in HSE06 in a cell about twice as large, at one k-point. In gaps over 2 eV the levels moved by 0.3% of the gap on average, the relaxation energies by 1.5% of their mean and the barriers by 5% of theirs. In narrower gaps those were 1.3%, 7% and 27%, the last mostly in a few cases. Cross-sections typically moved under twofold, but at worst by over 10⁵ (in Ge). By the later, fuller set of those repeats, about one in nine distances between the minima, and one in seven Huang–Rhys factors, moved by 10% or more. Searching 26 crossings in all coordinates changed their barriers by about 20% of their mean, and lowered 5 by over 0.1 eV. In a small cell, VASP's HSE06 repeated 172 sums of the two relaxation energies to 0.3% of their mean in the wider gaps, and to 0.5% in the narrower. In one more it ended in another electronic state, and was 55% higher. A barrier that rests on an extended curve is rough. Searching 61 defects again, with three times the random moves, found a lower state at 7 of their 183 stable charges (4%).", "definitions": "Q is the mass-weighted distance along the straight line from the higher charge's minimum (x = 0) to the lower's (x = 1). A charge's relaxation energy is its energy at the other's structure above its own minimum. Its phonon energy is from the cell's curvature along Q about that minimum, and its Huang–Rhys factor counts the phonons in its relaxation. A barrier on the curves is the least classical energy at which the two states meet, with the carrier at its band's edge. Tunnelling or a crossing off the line can make a real activation energy far lower, and a repulsive centre's field adds to it. Marcus's is (released − λ)²/4λ, for the mean relaxation energy λ, where the two are within twofold. A capture is inverted if it releases more than the final charge's relaxation energy. Light's energies are vertical ones, between the level and that band's edge. They're given where they lie in the gap and both charges keep the carrier on the defect, and don't show that it glows. A width is at half height, for a Gaussian. It takes one vibration along the line for all those in the cell, and so is narrower than they would give wherever soft and stiff ones both take part. A cross-section is for direct capture by many phonons alone, into one final structure, and is the coefficient over √(3kT/m), with the density-of-states mass. It leaves out capture through excited or hydrogen-like states, other vibrations, Auger capture and light, so a real one can be far larger. The carrier is taken to be in its band, though many oxides trap holes by themselves. A host's atom between the sites, with an empty site beside it, has sometimes just swung aside by about 1 Å, with its bonds whole. A small v is a vacancy.", "notes_with_values_in_HSE06_unless_they_name_another_method": ["Some of these results are doubtful; see the notes after them."], "band_gap_eV": {"HSE06": 2.86, "DD-r²SCAN": 3.99, "HISS": 4.05, "r²SCAN": 1.78}, "level_above_valence_band_eV": {"HSE06": 0.49, "DD-r²SCAN": 1.17, "HISS": 1.18, "r²SCAN": -0.1}, "distance_between_the_minima_u½Å": {"HSE06": 3.17, "DD-r²SCAN": 3.63, "HISS": 3.77, "r²SCAN": 0.75}, "longest_move_of_an_atom_Å": {"HSE06": 0.24, "DD-r²SCAN": 0.28, "HISS": 0.29, "r²SCAN": 0.02}, "part_of_each_relaxation_energy_from_ions_beyond_the_cell_eV": 0.28, "states": [{"charge": 1, "net_spin_μB": 1, "structure_in_HSE06": "One Si lies on a 6-fold site of Sn, with 6 O at 1.73 to 2.13 Å.", "relaxation_is_a_rough_one_from_an_extended_curve_in": "HSE06 and r²SCAN", "relaxation_energy_eV": {"HSE06": 1.12, "DD-r²SCAN": 1.15, "HISS": 1.46, "r²SCAN": 0.33}, "phonon_energy_meV": {"HSE06": 28, "DD-r²SCAN": 27, "HISS": 28, "r²SCAN": 23}, "Huang_Rhys_factor": {"HSE06": 34.0, "DD-r²SCAN": 35.0, "HISS": 46.0, "r²SCAN": 5.7}}, {"charge": 0, "net_spin_μB": 0, "structure_in_HSE06": "One Si lies on a 6-fold site of Sn, with 6 O at 1.84 to 1.89 Å.", "relaxation_energy_eV": {"HSE06": 1.32, "DD-r²SCAN": 1.43, "HISS": 1.51, "r²SCAN": 0.37}, "phonon_energy_meV": {"HSE06": 31, "DD-r²SCAN": 30, "HISS": 30, "r²SCAN": 38}, "Huang_Rhys_factor": {"HSE06": 37.0, "DD-r²SCAN": 42.0, "HISS": 45.0, "r²SCAN": 6.1}}], "electron_capture": {"reaction": "Si_Sn(+1) + e⁻ → Si_Sn(0)", "centre": "attractive", "energy_released_eV": {"HSE06": 2.37, "DD-r²SCAN": 2.82, "HISS": 2.87, "r²SCAN": 1.87}, "barrier_rests_on_an_extended_curve_in": "r²SCAN", "barrier_on_the_curves_eV": {"r²SCAN": "0.8 to 1.3, by where the extension begins"}, "Marcus's_barrier_eV": {"HSE06": 0.27, "DD-r²SCAN": 0.45, "HISS": 0.32, "r²SCAN": 1.64}, "emitted_light_eV": {"HSE06": 1.05, "DD-r²SCAN": 1.38, "HISS": 1.36, "r²SCAN": 1.5}, "its_width_at_0_K_eV": {"HSE06": 0.53, "DD-r²SCAN": 0.52, "HISS": 0.53, "r²SCAN": 0.39}, "absorbed_light_that_frees_the_carrier_eV": {"DD-r²SCAN": 3.97}, "doubts_on_the_cross_section": "The coupling along the line is very weak, as it is where symmetry forbids it, so other vibrations, or a band just past the edge, may carry the capture. An attractive centre often captures much faster through its hydrogen-like states.", "direct_multiphonon_cross_section_at_300_K_cm²": {"HSE06": 9.8e-21, "DD-r²SCAN": 1.6e-22, "HISS": 2.3e-22}, "its_range_among_the_hybrids_in_decades": 1.8, "in_HSE06": {"coupling_eV_per_u½Å": 0.0009, "coupling_taken_at": "Si_Sn(+1)", "Sommerfeld_factor_at_300_K": 7.0, "coefficient_at_300_K_cm³_per_s": 2.4e-13, "cross_section_cm²": {"150 K": 2.9e-21, "450 K": 2.7e-20}, "its_activation_energy_near_300_K_eV": 0.06}}, "hole_capture": {"reaction": "Si_Sn(0) + h⁺ → Si_Sn(+1)", "centre": "neutral", "energy_released_eV": {"HSE06": 0.49, "DD-r²SCAN": 1.17, "HISS": 1.18, "r²SCAN": -0.1}, "barrier_rests_on_an_extended_curve_in": "HSE06, DD-r²SCAN, HISS and r²SCAN", "barrier_on_the_curves_eV": {"DD-r²SCAN": 0.01, "HISS": 0.02}, "Marcus's_barrier_eV": {"HSE06": 0.11, "DD-r²SCAN": 0.0, "HISS": 0.02, "r²SCAN": 0.14}, "absorbed_light_that_frees_the_carrier_eV": {"HSE06": 1.81, "DD-r²SCAN": 2.6, "HISS": 2.69, "r²SCAN": 0.28}, "doubts_on_the_cross_section": "A value over 3.1e-14 cm² passes what s-wave scattering allows at 300 K, so it only shows that the capture is very fast.", "direct_multiphonon_cross_section_at_300_K_cm²": {"HSE06": 2.7e-15, "DD-r²SCAN": 1.2e-13, "HISS": 6.6e-14, "r²SCAN": 2.7e-17}, "its_range_among_the_hybrids_in_decades": 1.6, "in_HSE06": {"coupling_eV_per_u½Å": 0.074, "coupling_taken_at": "Si_Sn(+1)", "Sommerfeld_factor_at_300_K": 1.0, "coefficient_at_300_K_cm³_per_s": 2.7e-08, "cross_section_cm²": {"150 K": 9.1e-16, "450 K": 4.8e-15}, "its_activation_energy_near_300_K_eV": 0.04}}, "agreement_between_methods": {"the_level_lies": {"in the gap's lower half": "HSE06, DD-r²SCAN and HISS", "outside the gap": "r²SCAN"}, "the_lower_barrier_on_the_curves_is": {"the hole's": "HSE06, DD-r²SCAN and HISS"}, "the_electron's_capture_is": {"inverted": "HSE06, DD-r²SCAN, HISS and r²SCAN"}, "the_hole's_capture_is": {"not inverted": "HSE06, HISS and r²SCAN", "inverted": "DD-r²SCAN"}, "range_of_λ_among_the_hybrids_as_percent_of_its_mean": 20}, "atoms_in_HSE06": {"orbital_that_takes_the_carrier": "By Löwdin's projections at x = 0.5 and one k-point, which can make like atoms differ, it has 68% on O6 (mostly p), and 2% on the half of the atoms that is furthest from the defect.", "bonds_and_near_distances_that_change_most_Å_from_+1_to_0": ["O6–Si1 2.128 → 1.889", "O1–Si1 1.734 → 1.890", "Sn1–O6 2.241 → 2.106", "O6–Sn2 2.241 → 2.106", "Sn2–O7 2.026 → 2.097", "Sn1–O8 2.026 → 2.097"], "columns": "atom | place at x = 0, in Å from the defect's middle | move to x = 1, in Å | moments at x = 0 and 1, in μB | Bader charges likewise", "nearest_atoms": ["Si1 | 0.00 0.00 0.00 | 0.17 0.17 0.00 | 0.00 0.00 | 3.28 3.27", "O1 | -1.23 -1.22 0.00 | 0.06 0.05 0.00 | 0.00 0.00 | -1.46 -1.41", "O2 | -0.70 0.99 1.36 | 0.01 0.03 0.04 | 0.02 0.00 | -1.42 -1.43", "O3 | -0.70 0.99 -1.36 | 0.01 0.03 -0.04 | 0.02 0.00 | -1.42 -1.43", "O4 | 0.99 -0.70 -1.36 | 0.03 0.01 -0.04 | 0.02 0.00 | -1.42 -1.43", "O5 | 0.99 -0.70 1.36 | 0.03 0.01 0.04 | 0.02 0.00 | -1.42 -1.43", "O6 | 1.51 1.50 0.00 | 0.00 0.00 0.00 | 0.84 0.00 | -0.80 -1.41", "Sn1 | 2.59 2.57 1.64 | -0.09 -0.09 -0.07 | 0.01 0.00 | 2.62 2.62", "Sn2 | 2.59 2.57 -1.64 | -0.09 -0.09 0.07 | 0.01 0.00 | 2.62 2.62", "O7 | 3.48 3.47 -3.23 | -0.03 -0.03 0.05 | 0.00 0.00 | -1.31 -1.31", "O8 | 3.48 3.47 3.23 | -0.03 -0.03 -0.05 | 0.00 0.00 | -1.31 -1.31"]}, "curves_in_HSE06": {"columns": "x | Q in u½Å | the cell's energy in eV above its own minimum, of Si_Sn(+1) | of Si_Sn(0). Brackets mark a point that the curve leaves out, as one charge's electrons are changing their state there or before it, and a dash one that wasn't obtained.", "points": ["-1.56 | -4.96 | 2.621 | 6.248", "-1.17 | -3.71 | 1.414 | 4.536", "-0.78 | -2.48 | 0.611 | 3.115", "-0.40 | -1.27 | 0.156 | 1.975", "0.00 | 0.00 | 0.000 | 1.041", "0.25 | 0.79 | 0.056 | 0.601", "0.50 | 1.59 | 0.209 | 0.275", "0.75 | 2.38 | (0.402) | 0.071", "1.00 | 3.17 | (0.528) | 0.000", "1.35 | 4.30 | (0.727) | 0.156", "1.69 | 5.35 | (1.184) | 0.623", "2.01 | 6.37 | (1.971) | 1.429", "2.32 | 7.36 | (3.157) | 2.636"]}, "host_crystal": {"primitive_cell_Å": ["0.0000 0.0000 3.2007", "4.7596 0.0000 0.0000", "0.0000 4.7596 0.0000"], "supercell_matrix": [[-2, 2, -1], [2, -1, -2], [-2, -2, 1]], "nearest_image_Å": 12.4, "means_over_directions_in_r²SCAN": {"optical_permittivity": 4.12, "static_permittivity": 11.2, "mean_longitudinal_optical_phonon_meV": 79}, "masses_of_one_band_and_valley_in_HSE06": {"electron": {"density_of_states": 0.23, "harmonic_mean": 0.23}, "hole": {"density_of_states": 1.4, "harmonic_mean": 1.4}}}, "notes_on_the_results": {"notes_with_values_in_HSE06_unless_they_name_another_method": ["In HSE06, DD-r²SCAN and HISS the carrier changes its orbital on the defect between the minima. The curves keep to one orbital, so barriers beyond that change are less sure.", "In r²SCAN the level lies outside the gap, so one of the two charges would give up its carrier to a band."]}, "run_times": ["HSE06 relaxation and search for lower electronic states in our DFT code, 3 runs (120 atoms): 17 to 30 s each on one H100.", "HSE06 in our DFT code: both charges' relaxations, the points of both curves, and the searches for lower electronic states (120 atoms): 143 s on one H100.", "HSE06 relaxation of the perfect supercell, and band edges in the primitive cell, in our DFT code (120 atoms): 16 s on one H200.", "HSE06 electron–phonon couplings with the band edges in our DFT code (120 atoms): 101 s on one H100.", "DD-r²SCAN in our DFT code: both charges' relaxations, the points of both curves, and the searches for lower electronic states (120 atoms): 170 s on one H100.", "DD-r²SCAN relaxation of the perfect supercell, and band edges in the primitive cell, in our DFT code (120 atoms): 12 s on one H200.", "HISS in our DFT code: both charges' relaxations, the points of both curves, and the searches for lower electronic states (120 atoms): 172 s on one H100.", "HISS relaxation of the perfect supercell, and band edges in the primitive cell, in our DFT code (120 atoms): 22 s on one H200.", "r²SCAN in our DFT code: both charges' relaxations, the points of both curves, and the searches for lower electronic states (120 atoms): 461 s on 32 vCPUs (AMD EPYC 9755).", "r²SCAN relaxation of the perfect supercell, and band edges in the primitive cell, in our DFT code (120 atoms): 14 s on 32 vCPUs (Intel Xeon)."]}